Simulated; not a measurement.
{"formula": "K3InCr2Cl9", "space_group": "P-3m1", "property": "electric field gradients and quadrupole couplings", "method": {"name": "r²SCAN+U+rVV10 (U = 1 eV on Cr)", "program": "dft", "known_error": "In our tests on 74 crystals, none a known magnet or with a U, 83 quadrupole couplings lay typically 10% from the measured ones, but small ones can be far off, and in four salts with nearly degenerate d orbitals Fe's Mössbauer splittings were mostly 1.6 to 3 times too large."}, "notes": ["The gradients are for atoms at rest. Vzz is the tensor's principal value of largest size. A coupling is the size of eQVzz/h, for the isotope's tabulated quadrupole moment Q (Stone, IAEA, INDC(NDS)-0833, 2021). A site's number counts its element's sites in the structure's order.", "Spin–orbit coupling is left out, which can move the gradients at and beside In. In our tests it moved some heavy elements' by next to nothing, and Bi's in Bi₂Se₃ by over half.", "The gradients are those of the magnetic state, whose order, uneven filling of the orbitals or slight distortion can give a site a gradient or an asymmetry that the structure's symmetry forbids. Where it makes a site's atoms differ, the largest is given. An NQR line leaves out the hyperfine field of that order, which would split it.", "The remaining notes are on the crystal's structure and ground state.", "r²SCAN+U+rVV10 can choose the wrong magnetic order, or give one to a crystal that really has none."], "caution": "Some of these results are doubtful; see the notes after them.", "values": {"sites": {"K1": {"Vzz_1e21_V_per_m2": 0.08, "asymmetry": 0.01, "isotope": "39K", "quadrupole_coupling_size_MHz": 0.122, "highest_NQR_line_MHz": 0.061}, "K2": {"Vzz_1e21_V_per_m2": 0.01}, "In": {"Vzz_1e21_V_per_m2": -1.06, "asymmetry": 0.0, "isotope": "115In", "quadrupole_coupling_size_MHz": 19.7, "highest_NQR_line_MHz": 3.29}, "Cr": {"Vzz_1e21_V_per_m2": 0.0}, "Cl1": {"Vzz_1e21_V_per_m2": 11.3, "asymmetry": 0.02, "Vzz_axis": "towards a neighbouring Cr", "isotope": "35Cl", "quadrupole_coupling_size_MHz": 22.3, "highest_NQR_line_MHz": 11.1}, "Cl2": {"Vzz_1e21_V_per_m2": 12.6, "asymmetry": 0.02, "Vzz_axis": "along its bonds to Cr and In", "isotope": "35Cl", "quadrupole_coupling_size_MHz": 24.9, "highest_NQR_line_MHz": 12.5}}}, "structure": {"cell": {"a": 7.117, "c": 8.765}, "sites": [["K", "1a", 0, 0, 0], ["K", "2d", "1/3", "2/3", 0.3197], ["In", "1b", 0, 0, 0.5], ["Cr", "2d", "1/3", "2/3", 0.8427], ["Cl", "3e", 0.5, 0, 0], ["Cl", "6i", 0.1719, 0.8281, 0.6759]], "relaxed_in": "r²SCAN+U+rVV10 (U = 1 eV on Cr)", "starting_structure": "a calculated one from the Alexandria database"}, "ground_state": {"method": "r²SCAN+U+rVV10", "program": "dft", "energy_above_hull_meV_per_atom": 75, "magnetic_order": "antiferromagnetic"}, "notes_on_the_results": {"notes": ["By Löwdin's projections, Cl1's p orbital along the axis of Vzz holds 1.75 electrons, and the two across it 1.94 each on average; Cl2's p orbital along the axis of Vzz holds 1.69 electrons, and the two across it 1.94 each on average. These counts move charge from anions to cations, so they compare only between sites with like neighbours, and to about 0.03 electron. In our tests such counts followed large changes of a gradient, but not always those of about 10%.", "At Cr, Vzz is under 0.005 in size, and is counted as zero.", "At K1, K2 and In, a coarser mesh of k-points may change the gradient by up to a quarter, or by 0.04 × 10²¹ V/m² where it is small.", "At K2 the asymmetry comes out as 0.02, and 39K's coupling and highest NQR line as 0.01 and 0.005 MHz. Only Vzz is given as a value, and it shows only that the gradient is near zero, since in a metal so small a one may be mostly the k-mesh's noise.", "The remaining notes are on the crystal's structure and ground state.", "The crystal's relaxation moved far from the starting structure.", "The electrons with a U may settle in several states, and this is the lowest that a search found in this cell.", "The crystal comes out as a metal with its U, which suits insulators: a U favours moments, and an order of charges or orbitals that would open a gap can be missed."]}, "run_times": {"this_property": ["r²SCAN+U+rVV10 single point with electric field gradients, 2 runs (30 atoms, spin-polarised): 81 s (144 k-points) and 81 s (72 k-points) on 16 vCPUs (Intel Xeon).", "r²SCAN+U+rVV10 single point (30 atoms, 128 k-points, spin-polarised): 2.0 min on 16 vCPUs (Intel Xeon).", "Together these used 75 vCPU-minutes."]}}